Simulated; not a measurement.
{"formula": "Ca2YBiO6", "space_group": "R3", "property": "spontaneous polarisation and its reversal", "method": {"name": "r²SCAN, by the Berry phase along a path from a relaxed non-polar structure, at 0 K", "program": "The DFT code, with our own scripts for that structure, the path, the branch and the barrier", "known_error": "In our tests on 22 ferroelectric phases, the polarisation at 0 K was typically 28% from the one measured at finite temperature and usually too high, by half or more in all five with barriers under 5 meV per atom. At worst it was 6.6 times the measured one in SrBi₂Ta₂O₉ and 3.5 times in Sn₂P₂S₆, or 1.9 and 2.3 times other published values, which we took up only after seeing those misses. No measurement tests the barrier or the field."}, "notes": ["The polarisation is the change from the reference, a non-polar structure halfway to the reversed crystal, on the one branch that the Berry phase follows over 6 points of a path from there to the crystal, which are interpolated and not relaxed. It is the charge that this route carries, and one that moves other atoms, or turns whole molecules, can give another size or the opposite sign.", "The reference was relaxed with its symmetry held, and is given with its own axes, origin and order of sites.", "The shifts of the crystal's sites run from the reference to the crystal, and are measured from the mean of the O atoms.", "The ideal field comes from the path's steepest slope of the energy against the polarisation, with the whole crystal turning over at once. Real crystals switch at far lower fields, by moving the walls between domains, if they don't break down first.", "Of four far references that were found, DFT was given only the one that a learned potential, PET-OMat, chose after relaxing each itself. No value here is the potential's.", "References were sought only in the crystal's primitive cell. An antipolar order that needs a larger cell wasn't tried, and could lie far lower, even below the crystal.", "Where a cation has a lone pair, as Pb, Bi and Sn can, r²SCAN can greatly overstate the polar distortion, as it did in PbTiO₃ and Sn₂P₂S₆.", "The values leave out spin–orbit coupling.", "The remaining notes are on the crystal's structure and ground state.", "The gap in r²SCAN is typically 20 to 30% too narrow, by our tests."], "caution": "Some of these results are doubtful; see the notes after them.", "structure": {"cell": {"a": 5.77, "c": 14.835}, "sites": [["Ca", "3a", 0, 0, 0], ["Ca", "3a", 0, 0, 0.4981], ["Y", "3a", 0, 0, 0.2212], ["Bi", "3a", 0, 0, 0.7152], ["O", "9b", 0.0594, 0.3415, 0.7849], ["O", "9b", 0.0678, 0.7001, 0.2893]], "relaxed_in": "r²SCAN", "starting_structure": "a calculated one from the Alexandria database"}, "values": {"spontaneous_polarisation_μC_per_cm2": 48.7, "switching_barrier_upper_bound_meV_per_atom": 30.7, "polar_well_depth_upper_bound_meV_per_atom": 18.3, "ideal_switching_field_upper_bound_MV_per_cm": 24.7, "its_components_along_the_axes_μC_per_cm2": {"c": 48.7}, "quanta_between_branches_μC_per_cm2": {"c": 167}, "shifts_along_the_polarisation_Å": {"Ca1": 1.09, "Ca2": 0.25, "Y": 0.26, "Bi": 0.17, "O1": -0.1, "O2": 0.1}, "reference_band_gap_eV": 2.91, "reference_energy_above_the_crystal_meV_per_atom": 18.3, "reference_structure": {"space_group": "R-3", "cell": {"a": 5.853, "c": 14.458}, "sites": [["Ca", "6c", 0, 0, 0.2774], ["Y", "3a", 0, 0, 0], ["Bi", "3b", 0, 0, 0.5], ["O", "18f", 0.0277, 0.4045, 0.2545]]}}, "ground_state": {"method": "r²SCAN", "program": "dft", "energy_above_hull_meV_per_atom": 0, "magnetic_order": "none"}, "notes_on_the_results": {"notes": ["The path has a hump, 50% of the way from the crystal to the reference. It may be far smaller or absent on a better path, and another route could be easier. Without the hump, the barrier would be the reference's own height.", "The path has a gap at every point that was calculated.", "Another reference, in space group R32, lies 382 meV per atom above the crystal. Its unrelaxed path's barrier is 382 meV per atom. By that route the polarisation would be 118 μC/cm² along −c, since other atoms end in other places, and so more or less charge is carried across the crystal.", "The search went on to far references, which take a large shear, or a shift of over 1.2 Å for some atom or 0.56 Å as a root mean square. Their paths' values are printed only for comparison, since a real crystal may well not switch by so long a route.", "A far one, in space group R-3m, lies 189 meV per atom above the crystal. Its unrelaxed path's barrier is 189 meV per atom, and it carries 48.7 μC/cm²."]}, "run_times": {"this_property": ["r²SCAN relaxation, 4 runs (10 atoms): from 11 s (5×5×5 k-mesh, 2 steps) to 28 s (4×4×4 k-mesh, 13 steps) on 4 vCPUs (AMD EPYC), summing to 67 s.", "r²SCAN relaxation (10 atoms, 320 k-points, 2 steps): 7 s on 16 vCPUs (AMD EPYC).", "r²SCAN single point, 2 runs (10 atoms): 12 s (320 k-points) and 13 s (7×7×7 k-mesh) on 4 vCPUs (AMD EPYC).", "r²SCAN single point with band energies, 6 runs (10 atoms): from 7 s (4×4×4 k-mesh, bands at 3 k-points) to 20 s (196 k-points, bands at 101 k-points) on 4 vCPUs (AMD EPYC), summing to 77 s.", "r²SCAN single point with Berry-phase polarisation, 22 runs (10 atoms): from 7 s (5×5×5 k-mesh) to 29 s (8×8×8 k-mesh) on 4 vCPUs (AMD EPYC), summing to 5.0 min.", "The learned potential PET-OMat, screening of polarisation-switching paths (10 atoms, 4 paths): 16 s on 4 vCPUs (Intel Xeon).", "Together these used 34 vCPU-minutes."]}}